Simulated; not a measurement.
{"formula": "ZrRuAl5", "space_group": "P4/mmm", "property": "plasma frequency and Fermi velocity", "method": {"name": "r²SCAN", "program": "The DFT code and BoltzTraP2 26.3.1", "known_error": "In our tests on 28 metals, its plasma frequencies missed the measured ones by 13% in the median and were mostly too high, most of all in the magnets Fe and FeSn, at 1.7 and 2.6 times the measured."}, "notes": ["BoltzTraP2 interpolated the bands from 168 irreducible k-points. The sums over the Fermi surface are at 300 K, without spin–orbit coupling. The plasma frequency is Drude's, unscreened. All electrons are taken to have one mean free path λ, which isn't calculated. Correlations that make electrons heavier are left out."], "values": {"plasma_frequency_eV": 5.18, "rms_fermi_velocity_1e5_m_per_s": 7.05, "resistivity_times_mean_free_path_1e-16_ohm_m2": 13.7, "lowest_plasma_frequency_eV": 4.99, "highest_plasma_frequency_eV": 5.26, "resistivity_times_mean_free_path_along_best_axis_1e-16_ohm_m2": 12.8, "resistivity_times_mean_free_path_along_worst_axis_1e-16_ohm_m2": 16.3}, "structure": {"cell": {"a": 4.173, "c": 6.799}, "sites": [["Zr", "1a", 0, 0, 0], ["Ru", "1b", 0, 0, 0.5], ["Al", "1c", 0.5, 0.5, 0], ["Al", "4i", 0, 0.5, 0.3017]], "relaxed_in": "r²SCAN", "starting_structure": "a calculated one from the Alexandria database"}, "ground_state": {"method": "r²SCAN", "program": "dft", "energy_above_hull_meV_per_atom": 41, "magnetic_order": "none"}, "notes_on_the_results": {"notes": ["The plasma frequency is 5.26 eV in the ab plane and 4.99 along c, with a root mean square of 5.18. On their own k-mesh, these sums have 0.35 states per eV and atom at the Fermi level.", "The resistivity times λ is 12.8 × 10⁻¹⁶ Ω m² in the ab plane and 16.3 along c, with a harmonic mean of 13.7."]}, "run_times": {"this_property": ["r²SCAN single point with band energies, 2 runs (7 atoms, 384 k-points): 10 s (bands at 75 k-points) and 10 s (bands at 168 k-points) on 4 vCPUs (AMD EPYC).", "r²SCAN single point with band energies (7 atoms, 384 k-points, bands at 320 k-points): 6 s on 16 vCPUs (AMD EPYC).", "BoltzTraP2, band interpolation and Boltzmann transport, 2 runs (7 atoms, 4 bands): 9 s (168 irreducible k-points) and 10 s (75 irreducible k-points) on 4 vCPUs (Intel Xeon).", "Together these used 4.2 vCPU-minutes."]}}